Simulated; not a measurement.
{"formula": "HfMo2Al2", "space_group": "P4/mbm", "property": "relaxed structure and formation energy", "method": {"name": "r²SCAN", "program": "dft", "known_error": "On alloys and other crystals with few anions or none in our tests, it missed measured formation enthalpies by 0.05 eV per atom and volumes by 1.5% on average. Its competing phases and elements may have used any of our builds. Put on one zero, their energies agreed within 0.13 meV per atom in nine of ten, but about one magnetic run in fifty ended in another state."}, "notes": ["A learned potential took the relaxation's first steps, and DFT finished it. No distortion of lower symmetry was looked for, except any that an order of spins or orbitals brings, so the crystal may be unstable against one.", "The values with spin–orbit coupling rest on a further run, with no atom moved. All the others leave it out.", "The hull is built from a list of measured and predicted phases of these elements, in the same method. Most of those were relaxed by a learned potential and then loosely by DFT, which in a few left the potential's cell as it was.", "In our tests the cohesive energies of 22 transition metals missed by 0.4 eV per atom on average, and a compound carries its elements' errors in proportion.", "The states at the Fermi level are averaged over about 0.1 eV.", "The formation energy is relative to hcp Hf, bcc Mo and fcc Al.", "Our list of phases has no other structure of this formula, so none was compared."], "structure": {"cell": {"a": 6.941, "c": 3.396}, "sites": [["Hf", "2a", 0, 0, 0], ["Mo", "4h", 0.1732, 0.6732, 0.5], ["Al", "4g", 0.3751, 0.8751, 0]], "relaxed_in": "r²SCAN", "before_relaxation": {"source": "a calculated one from the Alexandria database", "space_group": "P4/mbm", "cell": {"a": 6.978, "c": 3.398}, "sites": [["Hf", "2a", 0, 0, 0], ["Mo", "4h", 0.1729, 0.6729, 0.5], ["Al", "4g", 0.3749, 0.8749, 0]]}}, "values": {"formation_energy_eV_per_atom": -0.291, "energy_above_hull_meV_per_atom": 84, "cohesive_energy_eV_per_atom": 5.25, "band_gap_eV": 0.0, "states_at_fermi_level_per_eV_per_atom": 0.31, "unenhanced_sommerfeld_coefficient_mJ_per_K2_per_mol_of_atoms": 0.74, "density_g_per_cm3": 8.61, "volume_Å3_per_atom": 16.36, "magnetic_order": "none", "formation_energy_with_spin_orbit_eV_per_atom": -0.293, "band_gap_with_spin_orbit_eV": 0.0, "states_at_fermi_level_with_spin_orbit_per_eV_per_atom": 0.31, "dimensions_of_bonding": 3, "is_polar": false, "nearest_neighbours_Å": {"Al–Al": 2.45, "Mo–Al": 2.61, "Hf–Al": 2.74}, "neighbours": {"Hf": "4 Al at 2.74 Å, 8 Mo at 3.08 Å and 2 Hf at 3.40 Å", "Mo": "6 Al (2 at 2.61 and 4 at 2.70 Å) and 4 Hf at 3.08 Å", "Al": "1 Al at 2.45 Å, 6 Mo (2 at 2.61 and 4 at 2.70 Å) and 2 Hf at 2.74 Å"}, "shortest_distances_of_other_pairs_Å": {"Mo–Mo": 3.4}, "lowest_mixture_of_other_formulas": [{"formula": "Hf2MoAl3", "space_group": "R-3m", "share_of_atoms": 0.6, "formation_energy_eV_per_atom": -0.453, "structure_is_from": "Alexandria"}, {"formula": "Mo3Al", "space_group": "Pm-3n", "share_of_atoms": 0.4, "formation_energy_eV_per_atom": -0.257, "structure_is_from": "the Materials Project"}], "energy_above_that_mixture_meV_per_atom": 84}, "notes_on_the_results": {"notes": ["No lower state came from starting with parallel spins."]}, "run_times": {"relaxation_and_ground_state": ["The learned potential PET-MAD, first guess at the structure, which DFT may not use (10 atoms): 10 s on 4 vCPUs (AMD EPYC).", "r²SCAN single point, 5 runs (10 atoms): from 9 s to 10 s (both of those: 192 k-points, spin-polarised, light settings) on 4 vCPUs (AMD EPYC), summing to 49 s.", "r²SCAN relaxation (10 atoms, 224 k-points, 5 steps): 16 s on 4 vCPUs (AMD EPYC).", "r²SCAN single point with band energies (10 atoms, 256 k-points, bands at 158 k-points): 9 s on 16 vCPUs (AMD EPYC).", "r²SCAN single point with density of states (10 atoms, 108 k-points, 864-point k-mesh for the density of states): 15 s on 4 vCPUs (AMD EPYC).", "r²SCAN+SOC single point with density of states (10 atoms, 108 k-points, 864-point k-mesh for the density of states): 20 s on 16 vCPUs (AMD EPYC).", "Together these used 14 vCPU-minutes."]}}